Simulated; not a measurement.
{"formula": "K3(O2)2Cl", "space_group": "Immm", "property": "band gap", "method": {"name": "HSE06, without phonons or spin–orbit coupling", "program": "dft", "known_error": "We have no test on such magnets, and in our tests on 44 magnetic insulators of 3d metals HSE06 missed the measured gap by 0.7 eV on average."}, "notes": ["The least direct gap is taken within one spin.", "HSE06's band edges were sought on its k-mesh, at points where the ground state's bands lie at or near their edges, and where its own levels pointed to a narrower gap. So a place that symmetry doesn't fix is usually taken from those bands, and is only rough.", "Coordinates of k are in the reciprocal axes of the conventional cell.", "The remaining notes are on the crystal's structure and ground state.", "r²SCAN can choose the wrong magnetic order, or give one to a crystal that really has none."], "caution": "The crystal's structure or ground state is in some doubt; see the notes after the results.", "values": {"band_gap_eV": 2.13, "gap_type": "indirect", "valence_top_at": "Γ", "conduction_bottom_at": "zone-boundary point k = (0.5, 0.5, 0)", "least_direct_gap_eV": 2.32, "least_direct_gap_at": "near k = (0.28, 0, 0)", "sizes_of_the_largest_moments_within_atomic_spheres_μB": {"O": 0.32}}, "structure": {"cell": {"a": 4.021, "b": 4.256, "c": 19.724}, "sites": [["K", "2a", 0, 0, 0], ["K", "4i", 0, 0, 0.3356], ["Cl", "2c", 0.5, 0.5, 0], ["O", "4i", 0, 0, 0.1344], ["O", "4i", 0, 0, 0.202]], "relaxed_in": "r²SCAN", "starting_structure": "a calculated one from the Alexandria database"}, "ground_state": {"method": "r²SCAN", "program": "dft", "energy_above_hull_meV_per_atom": 39, "band_gap_eV": 0.43, "magnetic_order": "ferromagnetic", "kind_of_order_is_decided_in_this_method": false}, "notes_on_the_results": {"notes": ["Both edges belong to the minority spin.", "The remaining notes are on the crystal's structure and ground state.", "The crystal's relaxation began in space group C2/m with 8 atoms in the primitive cell, and ended within 0.03 Å of the higher symmetry of space group Immm.", "The magnetic order is undecided, since the lowest states are too close to rank with confidence."]}, "run_times": {"this_property": ["HSE06 single point with band energies (8 atoms, 50 k-points, bands at 8 k-points, spin-polarised): 22 s on 16 vCPUs (Intel Xeon)."]}}